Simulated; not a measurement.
{"formula": "Ni2TiGa", "space_group": "Fm-3m", "property": "surface energy and work function", "of": {"face": "(1 1 1)", "termination": "half a plane of Ga, with Ni at 0.84 Å beneath it as cut"}, "method": {"name": "r²SCAN on a slab", "program": "dft", "known_error": "In our r²SCAN tests, work functions were 0.2 eV too low on average and up to 0.7 (37 faces of 16 crystals), and five elements' mean surface energies within 21% of measurement; compounds' are untested."}, "notes": ["The slab has no spin, so any moment that Ni would take up at the face is left out.", "The surface stress is rough: in our test on one face of a metal, it went from 0.8 to 1.9 N/m with the mesh and the thickness.", "The cut leaves half of one plane on each side, and a face that ends in a whole plane can have very different values.", "The cut breaks 27.2 Ni–Ga (2.53 Å), 20.4 Ni–Ni (2.92 Å), 20.4 Ti–Ga (2.92 Å) and 13.6 Ni–Ti (2.53 Å) bonds per nm², for the two new faces together.", "The slab is bare and stoichiometric. A learned potential (PET-OMat) chose its cut and starting positions, from which r²SCAN relaxed it. A reconstruction may have been missed, and no other thickness was tried."], "structure": {"cell": {"a": 5.833}, "sites": [["Ni", "8c", 0.25, 0.25, 0.25], ["Ti", "4a", 0, 0, 0], ["Ga", "4b", 0.5, 0.5, 0.5]], "relaxed_in": "r²SCAN", "starting_structure": "a measured one from the Crystallography Open Database", "slab": {"atoms": 40, "thickness_A": 16.8, "surface_cell": {"a": 4.12, "b": 7.14, "gamma": 90.0}}}, "values": {"surface_energy_J_per_m2": 2.19, "work_function_eV": 4.9, "tensile_surface_stress_averaged_over_directions_N_per_m": 1.8, "outer_atoms_move_out_from_slab_middle_A": {"Ga": -0.18}}, "ground_state": {"method": "r²SCAN", "program": "dft", "energy_above_hull_meV_per_atom": 0, "magnetic_order": "none"}, "notes_on_the_results": {"notes": ["Another cut of this face gives 2.17 J/m², as the mean of its two sides.", "Another cut of this face gives 2.22 J/m², as the mean of its two sides."]}, "run_times": {"this_property": ["The learned potential PET-OMat, first guess at the structure, which DFT may not use (4 atoms): 7 s on 4 vCPUs (Intel Xeon).", "The learned potential PET-OMat, screening and relaxations of candidate slabs, 3 runs (at most 112 atoms): from 31 s (1 face) to 78 s (7 faces) on 16 vCPUs (AMD EPYC), summing to 2.4 min.", "r²SCAN relaxation in a fixed cell, 6 runs (cell with vacuum): from 19 s (20 atoms, 81 k-points, 4 steps) to 1.8 min (40 atoms, 54 k-points, 5 steps) on 16 vCPUs, summing to 4.6 min.", "r²SCAN single point, 4 runs: from 27 s (4 atoms, 3,920 k-points) to 2.6 min (28 atoms, 140 k-points, cell with vacuum) on 4 vCPUs, summing to 4.9 min.", "r²SCAN single point, 7 runs: from 21 s (20 atoms, 196 k-points, cell with vacuum) to 3.2 min (40 atoms, 112 k-points, cell with vacuum) on 16 vCPUs (AMD EPYC), summing to 7.4 min.", "Together these used 4.2 vCPU-hours.", "These runs were for 6 cuts of its faces together."]}}